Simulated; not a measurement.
{"formula": "TiF4", "space_group": "Pnma", "property": "effective masses", "method": {"name": "r²SCAN+rVV10 without spin–orbit coupling or phonons, as the bare bands' conductivity masses, averaged over each edge's carriers at 300 K", "program": "The DFT code and BoltzTraP2 26.3.1"}, "notes": ["A carrier's mass is the harmonic mean over directions.", "The distance to the next band is the least at one k-point, among the states within 0.1 eV of the edge.", "A density-of-states mass gives the effective density of states at 300 K, and can lie under the conductivity mass where a band isn't parabolic.", "Values are capped at 50 mₑ. A heavier mass is only rough, and the interpolation's noise can make it far too light.", "The remaining notes are on the crystal's structure and ground state.", "A real form can lie above another if it is made at high pressure or temperature. DFT can also misrank two forms, as r²SCAN puts rutile above anatase, and hcp Co above bcc.", "The gap of a halide in r²SCAN+rVV10 is typically 25 to 35% too narrow, by our tests."], "caution": "Some of these results are doubtful; see the notes after them.", "structure": {"cell": {"a": 22.131, "b": 3.859, "c": 9.401}, "sites": [["Ti", "4c", 0.0732, 0.25, 0.1434], ["Ti", "4c", 0.0983, 0.25, 0.5522], ["Ti", "4c", 0.2366, 0.25, 0.297], ["F", "4c", 0.0242, 0.25, 0.6169], ["F", "4c", 0.0694, 0.25, 0.3549], ["F", "4c", 0.0895, 0.25, 0.9633], ["F", "4c", 0.1386, 0.25, 0.7114], ["F", "4c", 0.1606, 0.25, 0.1847], ["F", "4c", 0.1769, 0.25, 0.4511], ["F", "4c", 0.2715, 0.25, 0.7992], ["F", "4c", 0.2753, 0.25, 0.1348], ["F", "4c", 0.296, 0.25, 0.4189], ["F", "4c", 0.3997, 0.25, 0.0345], ["F", "4c", 0.4218, 0.25, 0.6605], ["F", "4c", 0.4943, 0.25, 0.365]], "relaxed_in": "r²SCAN+rVV10", "starting_structure": "a calculated one from the Materials Project"}, "values": {"electron_mass_mₑ": 9.3, "electron_masses_by_direction_mₑ": {"along b": 3.2, "along a": "over 50", "along c": "over 50"}, "electron_density_of_states_mass_mₑ": 12, "effective_density_of_conduction_states_at_300_K_per_cm3": 1e+21, "conduction_bottom_at": "Γ", "distance_to_the_next_conduction_band_eV": 0.0, "hole_mass_mₑ": 46, "hole_masses_by_direction_mₑ": {"along a": 25, "along c": "over 50", "along b": "over 50"}, "hole_density_of_states_mass_mₑ": 22, "effective_density_of_valence_states_at_300_K_per_cm3": 2.6e+21, "valence_top_at": "Γ", "distance_to_the_next_valence_band_eV": 0.0}, "ground_state": {"method": "r²SCAN+rVV10", "program": "dft", "energy_above_hull_meV_per_atom": 9, "magnetic_order": "none"}, "notes_on_the_results": {"notes": ["Electrons, whose edge lies at Γ: 3.17 mₑ along b, 210 along a and 730 along c, with a harmonic mean of 9.34. Their density-of-states mass, with all bands and valleys, is 12.0 mₑ. At the edge's own wavevector, the next band lies 0.01 eV higher. Among the states within 0.1 eV of the edge, that vertical distance falls to zero.", "Holes, whose edge lies at Γ: 25.3 mₑ along a, 72 along c and 87 along b, with a harmonic mean of 46.2. Their density-of-states mass, with all bands and valleys, is 22.0 mₑ. Two bands meet at the edge.", "The remaining notes are on the crystal's structure and ground state.", "The crystal lies 9 meV per atom above another structure of this formula, one from our own calculations in space group P-42_1m."], "on_the_method": {"known_error": "We have no test on bands as narrow as its electrons' and holes', whose masses depend strongly on the functional, and whose real carriers often hop as small polarons."}}, "run_times": {"this_property": ["r²SCAN+rVV10 single point with band energies, 7 runs (60 atoms, 12 k-points): from 10 s (bands at 1 k-point) to 1.8 min (bands at 160 k-points) on 16 vCPUs (AMD EPYC), summing to 8.1 min.", "BoltzTraP2, band interpolation and Boltzmann transport (60 atoms, 50 bands, 85 irreducible k-points): 6 s on 4 vCPUs (AMD EPYC).", "Together these used 2.2 vCPU-hours."]}}